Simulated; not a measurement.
{"formula": "TiVCr", "space_group": "Imma", "property": "optical response and colour of a metal", "method": {"name": "r²SCAN", "program": "dft", "known_error": "In our tests on 21 metals, its reflectance near 633 nm missed the measured one by 4 percentage points in the median, but by 19 to 28 in copper, TiN and AuAl₂, and in an earlier test by 38 in VN."}, "notes": ["The spectrum is that of independent particles, without local fields or spin–orbit coupling. The free electrons' damping isn't calculated, but taken as 0.1 eV. The transitions between bands are smeared by 0.1 eV, and their lifetimes, which would smooth peaks and dips, are left out.", "A reflectance is a flat surface's at normal incidence, and the colour is that of its mirror reflection in daylight. They and ε are means over polarisations. The film is free-standing and has that mean ε, and the sunlight is AM1.5G. The sphere is far smaller than the wavelength, and a value for a range is a mean over photon energy.", "The lowest plasmon is taken as the first energy at which ε₁ rises through zero with an ε₂ under 2, or under 5 if that zero is sharp. The strongest peak of energy loss can lie far higher. Over 8 eV ε₁ often grazes zero, so the plasmon can be many eV wide, and another zero could have counted. Its energy hasn't been tested against measurement.", "The remaining notes are on the crystal's structure and ground state.", "r²SCAN puts the magnetic metals Cr, Fe and Co too low in energy beside many of their compounds, so one that has been made can seem unstable, most of all where that element is among its competing phases."], "structure": {"cell": {"a": 4.793, "b": 5.097, "c": 6.865}, "sites": [["Ti", "4e", 0, 0.25, 0.6232], ["V", "4a", 0, 0, 0], ["Cr", "4c", 0.25, 0.25, 0.25]], "relaxed_in": "r²SCAN", "starting_structure": "a calculated one from the Alexandria database"}, "values": {"unscreened_plasma_energy_of_free_electrons_eV": 3.94, "least_unscreened_plasma_energy_over_polarisations_eV": 3.58, "polarisation_of_plasmon_and_onset": "along a", "lowest_plasmon_eV": 10.67, "interband_onset_eV": null, "reflectance_percent": {"450 nm": 60, "550 nm": 62, "633 nm": 66, "650 nm": 65}, "permittivity_at_633_nm": {"ε1": -3.0, "ε2": 42}, "interband_ε2": {"0.5 eV": 67, "0.75 eV": 59, "1 eV": 46, "1.25 eV": 35, "1.5 eV": 40, "2 eV": 40, "3 eV": 21, "5 eV": 9.4}, "plasmonic_quality_−ε1/ε2_at_633_nm": 0.07, "colour_CIELAB": {"L*": 84, "a*": 2, "b*": 3, "C*": 3}, "sunlight_absorbed_by_an_opaque_piece_percent": 37, "daylight_through_a_10_nm_film_percent": 13, "width_of_hyperbolic_range_eV": 0.0, "absorption_of_a_small_sphere_in_water_um2_per_um3": {"400 to 700 nm": 9.7, "700 to 1350 nm": 3.3}, "mean_interband_ε2_from_800_to_2500_nm": 48}, "ground_state": {"method": "r²SCAN", "program": "dft", "energy_above_hull_meV_per_atom": 77, "magnetic_order": "none"}, "notes_on_the_results": {"notes": ["The free electrons' plasma energy is 3.94 eV (4.3 along a, 3.9 along b and 3.6 along c). The plasmon is given for light polarised along a, where the crystal conducts best. That polarisation's ε₁ first rises through zero at 0.79 eV, but with an ε₂ of 59 that is too damped to count as a plasmon. The lowest zero that is sharp, or has little loss, is the plasmon at 10.67 eV.", "Up to 8 eV, the mean ε₂ of the transitions between bands has local peaks of 43 at 1.8 eV, 23 at 4.0 eV and 4.7 at 7.2 eV. For light polarised along a, the ε₂ of the transitions between bands is already over 1 at 0.3 eV, the lowest energy that is looked at, so no onset is given. A clear window, in which it stays under 1 just above the plasmon, is looked for only where the plasmon lies under 5 eV.", "The absorption of a small sphere of it in water has no strong, clear peak between 0.5 and 5 eV, but rises to 38 μm² per μm³ by 5 eV. The sphere's plasmon needs ε₁ near −3.5 and a small ε₂.", "From 0.73 eV to 1.18 eV, ε₁ is negative for one polarisation and positive for another, and that is the widest of several such stretches. But to count as hyperbolic it has to be larger in size than ε₂ in both, and no such range is 0.05 eV wide. Within that stretch it comes nearest at 1.08 eV, where ε is −2.9 + 48i along a, −0.06 + 38i along b and 2.7 + 41i along c."]}, "run_times": {"this_property": ["r²SCAN single point with independent-particle optics (6 atoms, 9×9×9 k-mesh, 97 bands, k·p interpolation between the k-points): 64 s on 4 vCPUs (AMD EPYC)."]}}